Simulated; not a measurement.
{"formula": "Sr4Al6O12S", "space_group": "I-43m", "property": "quasiparticle band gap", "method": {"name": "G₀W₀ from r²SCAN, without phonons or spin–orbit coupling, but for the values that name the coupling", "program": "dft", "known_error": "In our tests on 25 oxides such as SnO₂, CaO and LaAlO₃, G₀W₀ from r²SCAN missed 12 measured band gaps by 0.4 eV on average, either way, and lay 0.3 above 13 edges of absorption."}, "notes": ["For the gap with spin–orbit coupling, each band edge is moved as the coupling moves it in r²SCAN.", "Excitons absorb light below this gap: by some tens of meV in a covalent semiconductor, by up to several tenths of an eV in an oxide, and by 1 to 4 eV where molecular ions or separate groups, such as NO₂⁻ or VO₄³⁻, hold them.", "The DFT code gives the quasiparticle levels, and our own scripts extrapolate them in plane waves and k-points and interpolate them onto a denser mesh of k-points."], "caution": "Some of these results are doubtful; see the notes after them.", "structure": {"cell": {"a": 9.273}, "sites": [["Sr", "8c", 0.1848, 0.1848, 0.1848], ["Al", "12d", 0.25, 0.5, 0], ["O", "24g", 0.1521, 0.1521, 0.4474], ["S", "2a", 0, 0, 0]], "relaxed_in": "r²SCAN", "starting_structure": "a calculated one from the Materials Project"}, "values": {"band_gap_eV": 5.72, "gap_type": "direct, or nearly so", "valence_top_at": "Γ", "conduction_bottom_at": "Γ", "least_direct_gap_eV": 5.72, "numerical_error_eV": 0.06, "quasiparticle_weight_at_valence_top": 0.79, "quasiparticle_weight_at_conduction_bottom": 0.86, "gap_between_the_same_states_in_r²SCAN_eV": 3.77, "gap_between_the_same_states_with_bare_exchange_eV": 10.5, "band_gap_with_spin_orbit_eV": 5.71, "least_direct_gap_with_spin_orbit_eV": 5.71}, "ground_state": {"method": "r²SCAN", "program": "dft", "energy_above_hull_meV_per_atom": 9, "band_gap_eV": 3.77, "magnetic_order": "none"}, "notes_on_the_results": {"notes": ["Other k-points, in another valley or along a flat band, lie so near an edge in energy that whether the gap is direct is too close to tell. Taken at face value, the valence band is about as high at N as at Γ.", "On 16 k-points, with the screening and the empty bands cut off at 100 eV, G₀W₀'s gap is an unconverged 5.56 eV. Extrapolating the mesh, from 8 and 16 points, changes that by −0.02 eV. Extrapolating the basis, by runs with harder PAW files and cutoffs of up to 260 eV on a coarser mesh, and by a remainder that is fitted to higher cutoffs in small cells, changes it by +0.18 eV. The numerical error is about ±0.06 eV, mostly from the basis.", "Spin–orbit coupling changes r²SCAN's gap by under 0.02 eV."]}, "run_times": {"this_property": ["G₀W₀@r²SCAN quasiparticle energies with their ground state, 5 runs (23 atoms): from 9 s (1 k-point, 973 bands, 100 eV screening cutoff) to 2.0 min (16 k-points, 973 bands, 100 eV screening cutoff) on 4 vCPUs (AMD EPYC), summing to 3.8 min.", "G₀W₀@r²SCAN quasiparticle energies with their ground state (23 atoms, 1 k-point, 3,888 bands, 260 eV screening cutoff): 52 s on 16 vCPUs (AMD EPYC).", "r²SCAN single point with band energies (23 atoms, 3×3×3 k-mesh, bands at 1 k-point): 9 s on 4 vCPUs (AMD EPYC).", "r²SCAN+SOC single point with band energies (23 atoms, 3×3×3 k-mesh, with a search for the band edges over many further k-points): 24 s on 16 vCPUs (AMD EPYC).", "Together these used 36 vCPU-minutes."]}}